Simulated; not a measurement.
{"material": "amorphous SiO₂/largely crystalline HfO₂ with an oxide layer of 75% Sr and 25% Ta", "family": "dipole layers between amorphous silica and largely crystalline hafnia", "design": {"dopant": "Sr", "codopant": "Ta", "share": 25}, "added_cations_1e14_per_cm2": {"Sr": 5.44, "Ta": 1.81}, "method": "Learned potentials made this structure. NEP89 quenched the two films, and PET-MAD relaxed them, and then, with every mass set to 25 u, melted the middle of the stack at 5000 K, held it at 3200 K for 4.5 ps, cooled it to 1400 K in 9 ps and then to 100 K, and relaxed it. r²SCAN at 500 eV (PAW, Γ point, dipole correction) then relaxed it for up to 12 steps, towards 0.12 eV/Å. Atoms tagged 0 stayed where the potentials put them, and those tagged 2 moved as one body. The undoped stacks' and crystalline oxides' values were calculated beforehand in the DFT code, with the same PAW files. A threshold shift is the vacuum step of a blank, which is the same stack with a layer of HfO₂, less this stack's.", "check_against_measurements": "This method missed its check: for six elements, differences between mean shifts were 0.32 V off, where 0.25 was allowed and predicting no change gives 0.44. That supports a large change's direction, and not its size. The other quantities are unchecked. Measured with Sr alone, in other stacks: the most negative of five caps of unknown dose (Kirsch et al., Applied Physics Letters, 2008), whose shifts were 0.25 to 0.6 V in size (Sivasubramani et al., VLSI Symposium 2007).", "limits": "There is no silicon channel, gate metal or fixed charge, and the layer was put at the interface by hand. The potentials have no explicit long-range electrostatics. PET-MAD's energies favour large dipoles more than r²SCAN's do, so it probably exaggerates differences between layers. The slab's free faces can set its gap. The melt's height is fixed by an assumed volume for each oxide, which the added thickness mostly repeats.", "note": "This is one small glass. Its step scatters from glass to glass by 0.6 to 1.2 V, depending on the layer, so only the mean of many is a prediction. A state's shares are as the DFT code divides it among the atoms, and another division would give other shares.", "zero_of_the_shifts": "The blank only adds HfO₂ to HfO₂, which should shift nothing, yet its vacuum step lies 0.26 ± 0.05 V from that of the stack with no layer, for an unknown cause. So the zero of these shifts is unsure by about that much, and those from the blank were mostly more negative than the measured ones.", "threshold_shift_of_all_cells_V": {"mean": -0.908, "standard_error": 0.078, "cells": 128, "mean_from_the_stack_with_no_layer": -0.643}, "r2SCAN": {"vacuum_step_hafnia_less_silica_eV": 0.705, "slab_gap_eV": 3.307, "highest_filled_state_shares": {"Si": 0.0, "O": 0.95, "Hf": 0.04, "Sr": 0.01, "Ta": 0.0}, "lowest_empty_state_shares": {"Si": 0.37, "O": 0.62, "Hf": 0.0, "Sr": 0.02, "Ta": 0.0}, "threshold_shift_V": -1.326, "largest_force_left_eV_per_angstrom": 0.096, "dopants": {"Sr": {"effective_coordination_number": 5.56, "oxygen_bond_angstrom": 2.555, "share_of_its_oxygens_on_Si": 0.57, "share_of_its_oxygens_on_Hf": 0.54}, "Ta": {"effective_coordination_number": 4.59, "oxygen_bond_angstrom": 1.925, "share_of_its_oxygens_on_Si": 0.36, "share_of_its_oxygens_on_Hf": 0.45}}, "Si_O_Si_bridges": 41, "oxygens_on_one_Si": 14, "O_O_bonds": 0}, "structure_from_the_learned_potentials": {"cell_angstrom": [10.5, 10.5, 30.0], "elements": "Si O O Si Si O O O O Si O O O Si O Si O Si O O O O Si O Si Si Si Si O O Si O O O Si Si Si Si O O O O Si O O O Si O O O O O O O O Si O O O O O O O O O Si O Si O Si O Si O O O Hf O O Hf O Hf Hf Hf O O Hf Hf O Hf O O O Hf O Hf O O O O O Hf Hf O O Hf O Hf O O O O O O Hf Hf O O Hf O O O O O Hf O Hf O O O Hf O Hf O O O Hf Hf O O Hf O O O O Sr Ta O Sr Sr O O O O O O O Sr Sr O O Ta O Sr", "tags": "0111101011101010110111000111001100110100100001010011111111011110001000012122112121212112222112111121222122111121111221221211222222122112121121211111111111111111111", "positions_angstrom": [[6.169, 8.598, 8.807], [0.883, 10.37, 11.705], [9.215, 0.568, 10.27], [9.886, 9.942, 11.239], [8.621, 5.425, 13.567], [3.147, 6.063, 7.048], [0.851, 4.737, 10.962], [7.966, 6.501, 6.305], [5.406, 8.102, 10.156], [8.753, 8.6, 13.801], [0.251, 2.797, 12.708], [3.481, 0.656, 8.468], [9.859, 5.156, 14.594], [1.668, 5.991, 7.738], [7.167, 4.852, 14.011], [1.436, 3.488, 6.439], [3.073, 9.494, 12.735], [2.152, 0.262, 12.727], [7.749, 8.847, 8.999], [1.555, 0.868, 14.11], [4.961, 1.098, 10.49], [4.475, 5.212, 13.531], [9.06, 3.06, 6.785], [9.16, 4.525, 7.429], [2.323, 1.757, 8.656], [10.182, 3.79, 11.549], [4.6, 4.966, 11.94], [1.844, 5.972, 10.801], [2.502, 4.258, 5.426], [5.231, 5.897, 5.648], [8.754, 7.826, 9.728], [8.992, 4.687, 12.158], [0.892, 1.212, 9.177], [1.892, 6.64, 9.218], [6.263, 7.336, 11.392], [0.285, 1.977, 14.143], [6.396, 6.218, 6.792], [5.704, 5.294, 14.67], [6.425, 4.864, 7.729], [9.197, 1.808, 7.818], [8.52, 7.027, 13.386], [5.918, 7.503, 7.648], [6.14, 3.351, 7.152], [2.119, 2.193, 7.103], [5.834, 2.175, 8.222], [3.011, 2.753, 9.751], [3.899, 4.96, 6.076], [5.831, 6.805, 15.16], [10.445, 3.09, 5.844], [4.702, 3.563, 6.403], [9.807, 6.233, 17.124], [2.885, 1.565, 12.066], [9.683, 3.057, 10.182], [9.496, 1.133, 14.449], [5.873, 5.776, 11.396], [3.904, 2.225, 11.042], [4.788, 3.386, 11.678], [10.054, 8.611, 10.282], [7.493, 2.953, 6.27], [1.478, 7.774, 16.839], [7.81, 7.259, 10.908], [1.599, 7.167, 11.797], [0.745, 2.806, 15.464], [9.209, 6.753, 8.636], [0.376, 6.528, 6.818], [5.028, 0.92, 8.886], [8.905, 9.524, 12.443], [9.854, 1.72, 9.301], [5.696, 10.062, 8.386], [9.309, 6.097, 7.188], [1.32, 4.409, 7.799], [0.272, 7.327, 17.832], [7.366, 10.185, 22.756], [5.632, 8.876, 21.031], [2.112, 2.45, 24.522], [5.616, 3.821, 23.046], [8.423, 3.391, 16.306], [8.86, 8.942, 20.92], [3.868, 6.405, 24.149], [2.39, 8.961, 20.728], [2.116, 3.82, 23.049], [3.484, 8.373, 17.082], [9.115, 9.071, 23.049], [4.293, 9.126, 18.847], [5.618, 5.259, 24.573], [5.949, 10.487, 18.198], [10.399, 5.354, 20.48], [7.364, 7.659, 22.565], [0.368, 6.406, 24.149], [0.363, 7.658, 22.565], [9.116, 7.701, 24.522], [3.487, 6.736, 18.471], [2.53, 10.42, 19.366], [5.617, 0.01, 24.572], [2.356, 5.063, 18.456], [10.057, 8.628, 14.726], [8.01, 0.089, 17.426], [9.314, 3.686, 20.963], [2.113, 7.7, 24.524], [5.148, 0.143, 14.337], [2.115, 9.07, 23.05], [7.367, 6.406, 24.148], [3.86, 7.658, 22.566], [7.419, 9.08, 14.614], [0.366, 1.157, 24.147], [0.366, 10.184, 22.759], [0.385, 2.254, 20.247], [6.933, 0.617, 19.815], [2.606, 10.207, 17.275], [5.633, 3.292, 20.932], [0.362, 2.408, 22.563], [4.265, 1.068, 19.281], [0.343, 3.939, 18.829], [7.481, 2.366, 20.513], [7.251, 7.517, 20.487], [9.116, 0.009, 24.572], [3.859, 2.408, 22.563], [10.266, 4.359, 16.414], [0.367, 4.935, 22.76], [2.116, 0.008, 24.573], [2.034, 4.077, 20.776], [5.613, 2.451, 24.518], [2.183, 1.456, 20.669], [4.155, 7.721, 20.379], [2.118, 5.258, 24.574], [3.866, 1.157, 24.147], [9.113, 2.451, 24.518], [3.866, 4.934, 22.759], [5.613, 7.7, 24.521], [9.116, 3.822, 23.047], [7.173, 8.689, 18.863], [7.366, 1.157, 24.145], [3.865, 10.184, 22.759], [0.527, 0.642, 18.895], [9.933, 8.649, 18.172], [5.615, 9.072, 23.048], [3.823, 2.709, 20.34], [7.361, 2.41, 22.562], [9.214, 1.219, 20.527], [8.856, 10.075, 19.284], [9.117, 5.26, 24.572], [1.758, 4.916, 16.636], [7.367, 4.937, 22.757], [3.617, 3.563, 18.506], [7.304, 1.046, 15.189], [6.805, 3.729, 17.193], [5.831, 1.792, 17.117], [1.456, 7.168, 14.293], [3.582, 2.295, 16.256], [0.916, 6.555, 19.164], [6.781, 5.496, 17.449], [3.557, 8.19, 15.055], [3.357, 5.437, 11.036], [7.496, 3.351, 18.871], [5.6, 6.386, 20.373], [5.769, 8.132, 12.679], [2.85, 8.805, 10.517], [7.642, 7.614, 16.75], [8.776, 6.226, 20.193], [5.445, 9.136, 16.533], [5.287, 8.849, 14.478], [5.361, 4.047, 15.682], [0.198, 10.323, 16.391]]}, "structure_after_r2SCAN": {"cell_angstrom": [10.5, 10.5, 30.0], "elements": "Si O O Si Si O O O O Si O O O Si O Si O Si O O O O Si O Si Si Si Si O O Si O O O Si Si Si Si O O O O Si O O O Si O O O O O O O O Si O O O O O O O O O Si O Si O Si O Si O O O Hf O O Hf O Hf Hf Hf O O Hf Hf O Hf O O O Hf O Hf O O O O O Hf Hf O O Hf O Hf O O O O O O Hf Hf O O Hf O O O O O Hf O Hf O O O Hf O Hf O O O Hf Hf O O Hf O O O O Sr Ta O Sr Sr O O O O O O O Sr Sr O O Ta O Sr", "tags": "0111101011101010110111000111001100110100100001010011111111011110001000012122112121212112222112111121222122111121111221221211222222122112121121211111111111111111111", "positions_angstrom": [[6.169, 8.598, 8.807], [0.806, 10.435, 11.701], [9.173, 0.564, 10.212], [9.835, 9.972, 11.218], [8.669, 5.536, 13.548], [3.147, 6.063, 7.048], [0.849, 4.749, 10.865], [7.966, 6.501, 6.305], [5.404, 8.096, 10.141], [8.753, 8.708, 13.785], [0.296, 2.932, 12.696], [3.481, 0.656, 8.468], [9.895, 5.265, 14.572], [1.668, 5.991, 7.738], [7.192, 4.992, 13.963], [1.436, 3.488, 6.439], [2.929, 9.516, 12.796], [2.058, 0.319, 12.735], [7.749, 8.847, 8.999], [1.508, 1.003, 14.092], [4.97, 1.129, 10.484], [4.507, 5.334, 13.497], [9.06, 3.06, 6.785], [9.16, 4.525, 7.429], [2.323, 1.757, 8.656], [10.176, 3.857, 11.517], [4.598, 5.0, 11.928], [1.835, 5.99, 10.797], [2.502, 4.258, 5.426], [5.231, 5.897, 5.648], [8.751, 7.826, 9.734], [9.018, 4.79, 12.126], [0.892, 1.212, 9.177], [1.892, 6.64, 9.218], [6.256, 7.323, 11.38], [0.27, 2.145, 14.143], [6.396, 6.218, 6.792], [5.737, 5.438, 14.632], [6.425, 4.864, 7.729], [9.197, 1.808, 7.818], [8.578, 7.138, 13.355], [5.918, 7.503, 7.648], [6.14, 3.351, 7.152], [2.119, 2.193, 7.103], [5.834, 2.175, 8.222], [3.033, 2.778, 9.713], [3.899, 4.96, 6.076], [5.853, 6.941, 15.132], [10.445, 3.09, 5.844], [4.702, 3.563, 6.403], [9.819, 6.452, 17.039], [2.835, 1.544, 11.982], [9.668, 3.054, 10.186], [9.454, 1.332, 14.404], [5.876, 5.758, 11.32], [3.888, 2.24, 11.031], [4.729, 3.402, 11.723], [10.04, 8.626, 10.286], [7.493, 2.953, 6.27], [1.444, 8.049, 16.81], [7.804, 7.255, 10.9], [1.566, 7.172, 11.797], [0.753, 2.948, 15.476], [9.209, 6.753, 8.636], [0.376, 6.528, 6.818], [5.028, 0.92, 8.886], [8.825, 9.604, 12.402], [9.854, 1.72, 9.301], [5.696, 10.062, 8.386], [9.309, 6.097, 7.188], [1.32, 4.409, 7.799], [0.228, 7.575, 17.78], [7.314, 10.514, 22.71], [5.58, 9.206, 20.975], [2.06, 2.779, 24.475], [5.564, 4.15, 23.0], [8.467, 3.55, 16.286], [8.808, 9.253, 20.87], [3.816, 6.734, 24.103], [2.35, 9.283, 20.682], [2.064, 4.149, 23.002], [3.443, 8.644, 17.046], [9.063, 9.4, 23.002], [4.245, 9.419, 18.796], [5.567, 5.588, 24.526], [5.913, 10.727, 18.174], [10.349, 5.65, 20.448], [7.312, 7.988, 22.518], [0.316, 6.735, 24.103], [0.311, 7.987, 22.518], [9.064, 8.03, 24.476], [3.442, 7.029, 18.438], [2.484, 10.721, 19.313], [5.566, 0.339, 24.525], [2.34, 5.346, 18.438], [10.076, 8.818, 14.666], [7.986, 0.336, 17.369], [9.268, 3.992, 20.901], [2.061, 8.029, 24.478], [5.188, 0.202, 14.123], [2.063, 9.399, 23.004], [7.316, 6.735, 24.102], [3.809, 7.987, 22.519], [7.42, 9.169, 14.595], [0.314, 1.486, 24.1], [0.314, 10.513, 22.712], [0.32, 2.541, 20.186], [6.903, 0.896, 19.756], [2.573, 10.496, 17.214], [5.591, 3.588, 20.883], [0.31, 2.737, 22.516], [4.226, 1.363, 19.238], [0.288, 4.189, 18.711], [7.426, 2.636, 20.483], [7.21, 7.826, 20.461], [9.064, 0.338, 24.526], [3.807, 2.737, 22.516], [10.286, 4.529, 16.459], [0.316, 5.264, 22.713], [2.065, 0.338, 24.526], [1.974, 4.419, 20.686], [5.561, 2.78, 24.471], [2.125, 1.771, 20.596], [4.117, 8.035, 20.353], [2.067, 5.587, 24.527], [3.814, 1.486, 24.101], [9.061, 2.78, 24.472], [3.814, 5.263, 22.712], [5.562, 8.03, 24.474], [9.064, 4.151, 23.0], [7.115, 8.969, 18.818], [7.315, 1.486, 24.099], [3.813, 10.513, 22.712], [0.47, 0.91, 18.846], [9.859, 8.875, 18.116], [5.563, 9.401, 23.001], [3.79, 2.995, 20.302], [7.309, 2.739, 22.515], [9.169, 1.51, 20.486], [8.826, 10.369, 19.233], [9.065, 5.589, 24.526], [1.79, 5.125, 16.596], [7.315, 5.266, 22.71], [3.635, 3.881, 18.484], [7.249, 1.176, 15.125], [6.829, 3.892, 17.128], [5.801, 2.001, 17.05], [1.433, 7.276, 14.324], [3.5, 2.6, 16.316], [0.874, 6.818, 19.112], [6.809, 5.663, 17.336], [3.559, 8.298, 15.052], [3.352, 5.476, 11.031], [7.488, 3.577, 18.825], [5.559, 6.703, 20.346], [5.74, 8.12, 12.649], [2.878, 8.809, 10.61], [7.619, 7.81, 16.772], [8.749, 6.55, 20.138], [5.42, 9.359, 16.47], [5.29, 8.935, 14.449], [5.374, 4.198, 15.631], [0.164, 10.531, 16.351]]}, "run_times": ["melt and quench of 2 cells with the learned potential PET-MAD, 64 runs (163 atoms): 2,571 to 5,003 s each on 4 vCPUs (AMD EPYC, Intel Xeon).", "r²SCAN relaxation, 128 runs (163 atoms): 130 to 856 s each on 16 vCPUs (AMD EPYC, Intel Xeon).", "HSE06 single point, 4 runs (163 atoms): 419 to 709 s each on 16 vCPUs (AMD EPYC, Intel Xeon)."]}